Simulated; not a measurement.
{"formula": "LaZrNi2Ge2", "space_group": "P-3m1", "property": "surface energy and work function", "of": {"face": "(1 0 -1 0)", "termination": "NiGe, with LaZr at 1.21 Å beneath it as cut"}, "method": {"name": "r²SCAN on a slab", "program": "dft", "known_error": "In our r²SCAN tests, work functions were 0.2 eV too low on average and up to 0.7 (37 faces of 16 crystals), and five elements' mean surface energies within 21% of measurement; compounds' are untested."}, "notes": ["The slab has no spin, so any moment that Ni would take up at the face is left out.", "The surface stress is rough: in our test on one face of a metal, it went from 0.8 to 1.9 N/m with the mesh and the thickness.", "The slab is bare and stoichiometric. A learned potential (PET-OMat) chose its cut and starting positions, from which r²SCAN relaxed it. A reconstruction may have been missed, and no other thickness was tried."], "structure": {"cell": {"a": 4.191, "c": 7.251}, "sites": [["La", "1a", 0, 0, 0], ["Zr", "1b", 0, 0, 0.5], ["Ni", "2d", "1/3", "2/3", 0.3251], ["Ge", "2d", "1/3", "2/3", 0.7113]], "relaxed_in": "r²SCAN", "starting_structure": "a calculated one from the Alexandria database", "slab": {"atoms": 24, "thickness_A": 14.5, "surface_cell": {"a": 4.19, "b": 7.25, "gamma": 90.0}}}, "values": {"surface_energy_J_per_m2": 1.86, "work_function_eV": 4.35, "tensile_surface_stress_averaged_over_directions_N_per_m": 0.7, "outer_atoms_move_out_from_slab_middle_A": {"Ni": -0.3, "Ge": -0.09}}, "ground_state": {"method": "r²SCAN", "program": "dft", "energy_above_hull_meV_per_atom": 1, "magnetic_order": "none"}, "notes_on_the_results": {"notes": ["The cut breaks 13.2 Ni–Ge (2.43 Å), 6.6 La–Ge (3.20 Å), 6.6 La–Ni (3.38 Å), 6.6 Zr–Ge (2.86 Å) and 6.6 Zr–Ni (2.73 Å) bonds per nm², for the two new faces together."]}, "run_times": {"this_property": ["The learned potential PET-OMat, first guess at the structure, which DFT may not use (6 atoms): 8 s on 4 vCPUs (AMD EPYC).", "The learned potential PET-OMat, screening and relaxations of candidate slabs, 3 runs (at most 112 atoms): from 42 s (1 face) to 3.9 min (12 faces) on 16 vCPUs (AMD EPYC), summing to 5.5 min.", "r²SCAN relaxation in a fixed cell, 5 runs (cell with vacuum): from 12 s (12 atoms, 81 k-points, 6 steps) to 2.2 min (60 atoms, 27 k-points, 7 steps) on 16 vCPUs (AMD EPYC), summing to 5.6 min.", "r²SCAN single point, 4 runs: from 12 s (6 atoms, 1,521 k-points) to 2.1 min (6 atoms, 1,872 k-points) on 4 vCPUs, summing to 5.3 min.", "r²SCAN single point, 6 runs: from 18 s (12 atoms, 936 k-points) to 93 s (12 atoms, 1,040 k-points) on 16 vCPUs, summing to 6.2 min.", "Together these used 5.0 vCPU-hours.", "These runs were for 5 cuts of its faces together."]}}